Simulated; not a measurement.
{"formula": "LaZn3As3", "space_group": "Pnma", "property": "point defect", "of": {"defect": "Mg on La's site"}, "method": {"name": "HSE06 supercell at one k-point, with the atoms held where r²SCAN left them after a search in PBEsol, and corrected for its size", "program": "VASP 6.6.1, with our DFT code for the band gap and the permittivities, and pydefect 0.10.1 for the correction"}, "notes": ["Charges from +1 to −1 were calculated, in a supercell of 84 atoms whose images lie 11.6 Å apart. There, at one mean-value k-point, away from Γ, VASP relaxed eight defect structures with PBEsol, and then, with r²SCAN, the best at each charge that the defect held. A relaxation stops, often at its first step in the second functional, once it is predicted to gain under 4 meV more in the first or 8 meV in the second, and that gain is counted. One that runs out of steps may have up to 50 meV left. The size correction (after Kumagai and Oba) uses a static permittivity of 23 to 32 by axis, from our DFT code's perturbation theory with r²SCAN. That functional gives this crystal a direct gap of only 0.50 eV, so the permittivity is a rough one, from a coarse k-mesh that avoids the points of high symmetry.", "Only the nearest neighbours are listed, so longer bonds may be left out.", "A shallow level's depth isn't the hybrid's own, since the model takes its mass and permittivity from the study in r²SCAN."], "caution": "Some of these results are doubtful; see the notes after them.", "structure": {"cell": {"a": 12.613, "b": 4.1, "c": 11.563}, "sites": [["La", "4c", 0.1622, 0.25, 0.0602], ["Zn", "4c", 0.0511, 0.25, 0.7655], ["Zn", "4c", 0.2211, 0.25, 0.3485], ["Zn", "4c", 0.4339, 0.25, 0.9643], ["As", "4c", 0.138, 0.25, 0.5664], ["As", "4c", 0.3543, 0.25, 0.7634], ["As", "4c", 0.4139, 0.25, 0.382]], "relaxed_in": "r²SCAN", "starting_structure": "a measured one from the Crystallography Open Database"}, "values": {"host_band_gap_eV": 0.44, "stable_charges": [0, -1], "transition_levels": [{"charges": "0/-1", "above_valence_band_eV": 0.0, "below_conduction_band_eV": 0.44, "kind": "shallow acceptor"}]}, "ground_state": {"method": "r²SCAN", "program": "our DFT code", "energy_above_hull_meV_per_atom": 0, "magnetic_order": "none"}, "notes_on_the_results": {"notes": ["VASP then ran HSE06 on two of the defect's structures and on the perfect cell, with the atoms held. Those are the states that were stable in r²SCAN or might become so, and the hybrid hasn't tested any other charge. The valence-band top is the perfect cell's highest level, moved by r²SCAN's step from its k-point to the true top, and the gap of 0.4 eV is HSE06's by our DFT code.", "As the Fermi level rises through the gap, the defect's charge goes from 0 to −1. (0/−1) is shallow: no deeper state of its hole was found, and a hydrogen-like model with a calculated band mass of 0.4 free-electron masses binds it by under 0.01 eV. No positive state was found to be stable in the gap.", "Counting from the valence-band top, the study from r²SCAN's energies, in the same gap, has (0/−1) shallow, under 0.01 eV from the valence-band top by a hydrogen-like model.", "At a charge of −1, it has 5 As at 2.61 to 3.08 Å and 2 Zn at 3.53 Å, where La had 7 As at 3.06 to 3.25 Å and 5 Zn at 3.42 to 3.69 Å (of which 3 Zn are now 3.80 to 4.26 Å away and 2 As are now 3.91 to 3.94 Å away), and lies 0.8 Å off the site.", "In HSE06 some of the charge is in a band at a charge of 0, so that state is left out.", "Much of the conduction-band bottom lies on La, whose 4f levels r²SCAN misplaces, so the defect's levels are less sure than usual.", "These further numbers aren't settled. A state at a charge of 0 isn't counted, since some of the charge is in a band. If it is counted, then by HSE06's own states, at 0 and −1, (0/−1) lies 0.04 eV inside the valence band. The energy of so spread a hole depends on the cell. At its one k-point, the perfect crystal's highest filled level lies 0.17 eV below the valence-band top, and the hole gains up to 0.07 eV by exchange with itself.", "Another form of this crystal is 3 meV per atom lower, so this one may be unstable to a distortion that this supercell can't hold.", "The remaining notes are on the crystal's structure and ground state.", "In r²SCAN, a gap as narrow as this crystal's is often half the real one, or less."], "on_the_method": {"known_error": "Only two deep acceptors' levels were checked, which were 0.06 and 0.13 eV deeper than measured."}}, "run_times": {"this_property": ["Our DFT code, r²SCAN single point (28 atoms, 20 k-points): 16 s on 4 vCPUs (Intel Xeon 6975P-C).", "Our DFT code, HSE06 single point with band energies (28 atoms, 24 k-points, bands at 1 k-point): 7.1 min on 32 vCPUs (Intel Xeon).", "Our DFT code, r²SCAN single point with band energies (28 atoms, 32 k-points, bands at 4 k-points): 42 s on 4 vCPUs (Intel Xeon).", "Our DFT code, r²SCAN DFPT permittivity and Born charges with their ground state (28 atoms, 12 k-points): 12 min on 16 vCPUs (Intel Xeon).", "Our DFT code, r²SCAN DFPT Γ-point phonons with their ground state (28 atoms, 12 k-points): 39 min on 16 vCPUs (Intel Xeon).", "pydefect, finite-size charge corrections, 8 runs: 2 s each on 4 vCPUs, summing to 16 s.", "Its runs, timed or not, include those on the perfect crystal, and the semilocal search for the defect's structures."]}}